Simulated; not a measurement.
{"formula": "CuSnSeF", "space_group": "P4/nmm", "property": "Seebeck coefficient against doping and temperature", "of": {"carriers": "electrons"}, "method": {"name": "Boltzmann equation at a constant relaxation time, on r²SCAN's bands with spin–orbit coupling", "program": "The DFT code and BoltzTraP2 26.3.1", "known_error": "In our tests on 18 doped crystals with gaps under 1 eV in r²SCAN, it missed 76 measured coefficients by 24 μV/K in the median, and nine in ten by under 100. Our checks add no k-points between the lines that a note describes, so a value can occasionally be off by several times what they show, above all where many bands cross near an edge, as in a supercell."}, "notes": ["Each mass is that of one parabolic band with as many electrons and the same conductivity or Seebeck coefficient. Those are of the electrons alone, and count the undoped crystal's own among them.", "The values without an axis are for grains of all orientations side by side.", "While one sign of carrier conducts, the coefficient depends on how the relaxation time changes with energy, and not on its length. The second set of values has scattering in proportion to the density of states, which in doped crystals missed measurements by more, nearly always falling short, and sometimes had the wrong sign.", "Doping only moves the Fermi level in the static crystal's bands, which is crude at 10²¹ per cm³. Phonon drag and polarons are left out, and whether the crystal can be so doped or so heated isn't calculated.", "The remaining notes are on the crystal's structure and ground state.", "r²SCAN puts Cu's and Ag's filled d levels too high, so such a compound's gap is typically 0.6 to 1.1 eV too narrow, and can close."], "caution": "Some of these results are doubtful; see the notes after them.", "values": {"net_doping_per_cm3": [1e+18, 1e+19, 1e+20, 1e+21], "seebeck_coefficient_microvolt_per_K": {"300 K": [-481, -286, -126, -47], "600 K": [-590, -404, -222, -90], "900 K": [-258, -436, -284, -126]}, "seebeck_coefficient_with_scattering_by_density_of_states_microvolt_per_K": {"300 K": [-424, -230, -59, -28], "600 K": [-512, -318, -135, -45], "900 K": [-387, -369, -194, -64]}, "seebeck_coefficient_by_axis_microvolt_per_K": {"a": {"300 K": [-482, -288, -129, -48], "600 K": [-591, -409, -227, -92], "900 K": [-176, -429, -290, -130]}, "c": {"300 K": [-477, -283, -118, -46], "600 K": [-588, -393, -211, -84], "900 K": [-538, -455, -271, -114]}}, "conductivity_over_relaxation_time_1e18_per_ohm_m_s": {"300 K": [0.092, 0.91, 8.6, 65], "600 K": [0.082, 0.8, 7.7, 63], "900 K": [0.29, 0.78, 7.0, 60]}, "conductivity_over_relaxation_time_by_axis_1e18_per_ohm_m_s": {"a": {"300 K": [0.092, 0.92, 8.7, 70], "600 K": [0.085, 0.83, 8.0, 68], "900 K": [0.34, 0.83, 7.4, 66]}, "c": {"300 K": [0.092, 0.91, 8.4, 53], "600 K": [0.077, 0.76, 7.0, 52], "900 K": [0.2, 0.67, 6.1, 48]}}, "undoped_seebeck_coefficient_microvolt_per_K": {"600 K": -247, "900 K": -172}, "undoped_seebeck_coefficient_with_scattering_by_density_of_states_microvolt_per_K": {"600 K": -570, "900 K": -362}, "undoped_seebeck_coefficient_by_axis_microvolt_per_K": {"a": {"600 K": -112, "900 K": -77}, "c": {"600 K": -722, "900 K": -543}}, "undoped_conductivity_over_relaxation_time_1e18_per_ohm_m_s": {"600 K": 0.013, "900 K": 0.27}, "undoped_conductivity_over_relaxation_time_by_axis_1e18_per_ohm_m_s": {"a": {"600 K": 0.015, "900 K": 0.32}, "c": {"600 K": 0.0086, "900 K": 0.17}}, "undoped_carriers_of_each_sign_per_cm3": {"600 K": 1.1e+17, "900 K": 2.5e+18}, "fermi_level_above_the_conduction_band_bottom_eV": {"300 K": [-0.08, -0.02, 0.08, 0.26], "600 K": [-0.22, -0.1, 0.03, 0.25], "900 K": [-0.31, -0.21, -0.03, 0.23]}, "conductivity_mass_in_electron_masses": {"300 K": [0.31, 0.31, 0.33, 0.44], "600 K": [0.35, 0.35, 0.37, 0.45], "900 K": [0.39, 0.39, 0.4, 0.47]}, "seebeck_mass_in_electron_masses": {"300 K": [0.91, 0.91, 1.0, 1.6], "600 K": [1.1, 1.2, 1.3, 1.6], "900 K": [1.3, 1.3, 1.4, 1.6]}, "highest_power_factor_over_relaxation_time_1e10_W_per_m_K2_s": {"300 K": 17, "600 K": 53, "900 K": 95}, "doping_at_that_power_factor_per_cm3": {"300 K": 4e+20, "600 K": 6e+20, "900 K": 9e+20}, "seebeck_coefficient_at_that_power_factor_microvolt_per_K": {"300 K": -76, "600 K": -117, "900 K": -135}, "with_a_coefficient_of_at_least_100_microvolt_per_K": {"highest_power_factor_over_relaxation_time_1e10_W_per_m_K2_s": {"300 K": 15}, "doping_at_that_power_factor_per_cm3": {"300 K": 2e+20}, "seebeck_coefficient_at_that_power_factor_microvolt_per_K": {"300 K": -100}}, "gap_of_these_bands_eV": 0.76}, "structure": {"origin_choice": 2, "cell": {"a": 3.959, "c": 9.03}, "sites": [["Cu", "2a", 0.75, 0.25, 0], ["Sn", "2c", 0.25, 0.25, 0.3337], ["Se", "2c", 0.25, 0.25, 0.8288], ["F", "2b", 0.75, 0.25, 0.5]], "relaxed_in": "r²SCAN", "starting_structure": "a calculated one from the Open Quantum Materials Database"}, "ground_state": {"method": "r²SCAN", "program": "dft", "energy_above_hull_meV_per_atom": 111, "magnetic_order": "none"}, "notes_on_the_results": {"notes": ["The undoped crystal's own electrons and holes change the coefficient by 10 μV/K or more up to 10¹⁸ per cm³ at 600 K and up to 10¹⁹ at 900 K, and the second set's often at heavier doping and lower temperature too. Those values hang on the gap, and on giving electrons and holes the same relaxation time. r²SCAN usually makes a gap too narrow. HSE06 gives these bands a gap of 1.23 eV.", "The bands have a gap of 0.76 eV, against a gap of 0.79 eV without spin–orbit coupling.", "Within 0.3 eV of their bottom, the conduction bands have minima at a point near k = (0.34, 0.33, 0.5) (4 valleys), at Γ (one valley, 0.12 eV higher) and at M (one valley, shared by 2 bands, 0.14 eV higher). Here k is in the reciprocal axes of the conventional cell. Valleys with a barrier of under 15 meV between them count as one. Where two bands cross, the interpolation can make the crossing look like a valley.", "The sums count the calculated bands' states within 1.2 eV of the band edges, with BoltzTraP2's limit on the Fermi function's argument (fd._FD_XMAX) set to 60. For the second set, our script finds the mean squared velocity at each energy in bins of 0.005 meV, on up to eight randomly shifted k-meshes.", "BoltzTraP2 interpolated the bands from 1,490 k-points that symmetry leaves distinct, and misses further points near the edges by about 1 meV. The crystal's lattice planes lie up to 9.0 Å apart, so each k-point near a band edge was put on a line of 16 across the zone, at right angles to those planes. As a check, the sums were repeated with lines of half as many, and with a Fourier series that is smoother from one line to the next, each time with other random shifts. That changes the given tables of Seebeck coefficients and conductivities by 1% or less, with a coefficient's size taken as at least 86 μV/K and at most 500.", "The undoped values hang on the gap, and the coefficient above all on the assumption that electrons and holes have the same relaxation time. At 300 K so few carriers cross the gap that they aren't given.", "The highest power factor is sought among the dopings of 10¹⁷ to 10²¹ per cm³ that give the coefficient the carriers' own sign, and leave the Fermi level within 0.5 eV of the gap. At 300 K its coefficient is under 100 μV/K in size, so the carriers' own conduction of heat would leave a poor thermoelectric."]}, "run_times": {"this_property": ["r²SCAN+SOC single point with band energies, 3 runs (8 atoms, 128 k-points): from 11 s (bands at 40 k-points) to 60 s (bands at 259 k-points) on 16 vCPUs (Intel Xeon), summing to 1.7 min.", "r²SCAN+SOC single point with band energies (8 atoms, 128 k-points, bands at 12 k-points): 38 s on 4 vCPUs (Intel Xeon).", "r²SCAN+SOC single point with band energies, 5 runs (8 atoms, 128 k-points): from 2.5 min to 3.0 min (both of those: bands at 208 k-points) on 4 vCPUs (Intel Xeon), summing to 14 min.", "BoltzTraP2, band interpolation and Boltzmann transport, 3 runs (8 atoms, 6 bands): from 26 s to 44 s (both of those: 1,490 irreducible k-points) on 4 vCPUs (AMD EPYC), summing to 99 s.", "BoltzTraP2, band interpolation and search for valleys (8 atoms, 6 bands, 453 irreducible k-points): 11 s on 4 vCPUs (AMD EPYC).", "Together these used 92 vCPU-minutes."]}}